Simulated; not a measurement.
{"material": "amorphous Sb₁₈In₁₂Ge₁₁Te₅₉", "family": "selector and phase-change alloys", "design": {"base": "Te", "second": "Sb", "second_percent": 18, "third": "Ge", "third_percent": 11, "fourth": "In", "fourth_percent": 12}, "nominal_atomic_percent": {"Ge": 11.0, "In": 12.0, "Sb": 18.0, "Te": 59.0}, "method": "One cell of this glass, which learned potentials quenched from the melt and DFT then relaxed. One cell's values scatter about the glass's. The melts were cooled under a load, which was chosen to bring six trial glasses near their measured densities. So fast a quench leaves more disorder than a real glass has, and the composition may really crystallise or unmix. VASP then calculated the cells in r²SCAN+rVV10 at one k-point, without spin. A cell counts as relaxed if no force is over 0.15 eV/Å. A learned potential proposes how the ions follow a strain or a field, and directions in which it slides are pinned. That can leave one cell's modulus a fifth too high. The moduli are Voigt's averages, an upper bound. Neighbours are counted within 0.4 Å of the sum of their covalent radii but not across four-membered rings, and their means are over the atoms. The mean bond length averages each kind of bond's median. The formation energy is from the elements' crystals and molecules, whose runs had their own cutoff and k-meshes, with no correction. The electrons' responses are plain r²SCAN's. The spectrum is of independent electrons on a finer mesh, with the empty bands raised by HSE06's shift. Tauc's line is fitted where α is 100,000 to 400,000 per cm. The index is at 1550 nm, from that spectrum alone. The index leaves out the defects' absorption, below the Tauc gap or under 0.25 eV in r²SCAN. A nearly gapless cell's index can be a fifth from the others'.", "check_against_measurements": {"summary": "Against measurements on chalcogenide films and glasses, this method's mean error, and its root-mean-square error in a change, were: density 3% low and 4% (32 cases, and 1 with no value); Young's modulus 14% low and 20% (32 cases); index 7% high and 11% (18 cases); dielectric constant κ 4% high and 24% (8 cases, and 2 with no value); Tauc gap 22% low and 29% (27 cases). Over amorphous materials of all sorts, they were 1% high and 2% for 50 bond lengths, and 1% high and 13% for 53 coordination numbers. Between like materials the Tauc gap did no better than predicting no change. There were too few cases to judge dielectric constant κ. No formation energy or thermal conductivity was compared.", "properties": {"density": {"bar": "met", "least_change_taken_as_resolved": "10%"}, "Young's modulus": {"bar": "missed, with an error in a change of 20%, against a bar of 13% and 44% for predicting no change", "least_change_taken_as_resolved": "22%"}, "refractive index": {"bar": "missed, with an error in a change of 11%, against a bar of 3.5% and 22% for predicting no change", "least_change_taken_as_resolved": "13%"}, "mean bond length": {"bar": "missed, with an error in a change of 2.7% among films, against a bar of 2% and 22% for predicting no change", "least_change_taken_as_resolved": "4%"}, "mean coordination number": {"bar": "missed, with an error in a change of 13% (15% among films), against a bar of 10% and 69% for predicting no change", "least_change_taken_as_resolved": "17%"}}, "failed": {"Tauc gap, between like materials": "an error in a change of 29%, against a bar of 9% and 24% for predicting no change"}}, "atoms_in_the_cell": {"Ge": 11, "In": 12, "Sb": 18, "Te": 59}, "density_g_per_cm3": 5.732, "youngs_modulus_gpa": 23.72, "mean_coordination": 2.92, "mean_bond_length_angstrom": 2.83, "formation_energy_ev_per_atom": -0.066, "static_dielectric_constant": 43.015, "refractive_index": 4.747, "tauc_gap_ev": 0.627, "bulk_modulus_gpa": 19.905, "shear_modulus_gpa": 9.113, "electronic_dielectric_constant": 17.018, "hse06_gap_between_levels_at_gamma_ev": 0.804, "failures": [], "structure_from_the_learned_potential": {"cubic_cell_side_angstrom": 14.947, "positions_angstrom": {"Ge": [[3.011, 11.358, 5.988], [5.059, 3.267, 11.814], [5.855, 6.318, 9.446], [2.631, 11.012, 8.528], [4.629, 3.351, 0.575], [3.172, 10.227, 3.764], [8.209, 13.535, 0.863], [12.755, 5.676, 7.519], [5.298, 7.535, 3.413], [5.865, 13.157, 4.071], [5.299, 10.393, 0.011]], "In": [[12.324, 13.652, 3.642], [1.988, 8.325, 0.58], [10.522, 0.126, 11.113], [0.094, 3.187, 0.887], [6.061, 0.073, 13.029], [14.649, 13.077, 6.788], [14.022, 10.069, 1.831], [13.21, 2.1, 5.03], [0.391, 13.74, 10.602], [7.945, 10.466, 5.692], [1.483, 2.641, 9.141], [3.804, 11.665, 10.86]], "Sb": [[6.182, 8.99, 9.078], [1.629, 5.385, 12.65], [11.439, 11.617, 8.897], [8.076, 7.417, 0.363], [7.683, 11.823, 11.081], [13.308, 7.961, 13.391], [1.63, 6.724, 7.004], [7.588, 2.126, 9.379], [7.098, 5.117, 6.23], [12.819, 8.589, 10.533], [13.553, 14.503, 13.994], [11.338, 6.192, 3.454], [12.913, 3.169, 11.355], [10.612, 2.092, 1.864], [10.121, 10.492, 2.053], [4.325, 0.486, 6.498], [2.93, 4.041, 3.812], [9.057, 8.214, 9.175]], "Te": [[5.49, 13.561, 0.399], [10.447, 2.072, 9.141], [11.543, 13.715, 0.9], [5.701, 4.763, 3.602], [2.298, 2.486, 6.11], [10.316, 9.511, 6.988], [8.865, 12.402, 3.72], [3.531, 1.646, 2.394], [8.143, 4.962, 9.259], [10.598, 6.543, 14.266], [4.308, 2.033, 9.663], [6.065, 1.344, 4.424], [8.001, 10.149, 14.588], [3.591, 1.932, 13.462], [7.477, 2.506, 12.466], [1.005, 5.37, 9.646], [6.304, 8.219, 6.237], [10.661, 0.946, 4.478], [11.434, 1.837, 13.359], [9.096, 8.223, 3.397], [13.887, 4.736, 13.602], [14.499, 7.345, 1.618], [3.131, 13.647, 4.588], [8.938, 13.552, 12.961], [1.562, 14.692, 8.224], [0.135, 11.192, 9.28], [13.981, 7.844, 6.675], [2.362, 4.91, 0.661], [1.764, 11.116, 1.54], [14.765, 14.804, 4.356], [11.746, 6.051, 9.954], [4.732, 7.583, 0.613], [6.059, 12.364, 6.674], [10.25, 9.606, 11.326], [0.159, 11.831, 13.722], [2.671, 7.655, 4.117], [9.24, 4.511, 2.609], [9.054, 13.096, 8.963], [2.387, 13.367, 12.614], [12.591, 13.185, 11.214], [8.02, 1.25, 1.262], [2.878, 8.422, 8.871], [0.347, 1.643, 11.614], [4.575, 5.11, 7.537], [13.704, 3.176, 7.605], [10.669, 5.193, 5.999], [5.072, 9.518, 12.067], [5.658, 10.568, 2.969], [0.701, 0.518, 0.711], [12.461, 10.497, 14.378], [12.352, 10.784, 3.955], [13.901, 4.179, 3.306], [7.884, 2.245, 6.376], [5.716, 13.811, 10.421], [1.311, 8.244, 12.696], [11.973, 13.658, 7.011], [8.213, 6.248, 12.703], [4.924, 5.905, 11.89], [0.422, 10.729, 5.457]]}}, "structure_relaxed_by_dft": {"cubic_cell_side_angstrom": 15.105, "positions_angstrom": {"Ge": [[2.842, 11.461, 6.078], [5.194, 3.32, 11.899], [6.026, 6.407, 9.487], [2.668, 11.171, 8.674], [4.732, 3.365, 0.588], [3.093, 10.349, 3.82], [8.319, 13.724, 0.88], [12.899, 5.73, 7.584], [5.283, 7.64, 3.679], [5.811, 13.173, 4.166], [5.228, 10.523, 0.069]], "In": [[12.611, 13.9, 3.436], [1.896, 8.461, 0.503], [10.757, 0.11, 11.219], [0.142, 3.183, 0.88], [6.054, 0.101, 13.153], [14.842, 13.541, 6.736], [14.118, 10.179, 1.88], [13.265, 2.212, 5.086], [0.306, 13.628, 10.632], [7.996, 10.715, 5.814], [1.706, 2.503, 9.205], [3.831, 11.756, 11.064]], "Sb": [[6.358, 9.101, 9.037], [1.67, 5.525, 12.622], [11.614, 11.829, 9.015], [8.011, 7.446, 0.38], [7.806, 12.026, 11.258], [13.353, 8.031, 13.649], [1.767, 6.88, 7.025], [7.875, 2.13, 9.511], [7.206, 4.837, 6.343], [12.912, 8.644, 10.772], [13.774, 14.817, 14.058], [11.308, 6.302, 3.42], [13.235, 3.246, 11.31], [10.75, 2.104, 1.889], [10.131, 10.527, 2.084], [4.36, 0.577, 6.434], [2.846, 4.172, 3.79], [9.216, 8.312, 9.038]], "Te": [[5.586, 13.733, 0.431], [10.747, 2.131, 9.247], [11.724, 13.957, 0.754], [5.601, 4.845, 3.698], [2.273, 2.52, 6.21], [10.457, 9.82, 6.969], [8.876, 12.498, 3.683], [3.619, 1.599, 2.419], [8.316, 5.033, 9.296], [10.608, 6.674, 14.597], [4.55, 2.086, 9.708], [5.887, 1.294, 4.168], [7.957, 10.222, 14.879], [3.636, 2.039, 13.547], [7.561, 2.526, 12.67], [0.844, 5.229, 9.911], [6.714, 8.201, 6.348], [10.814, 0.823, 4.477], [11.672, 1.957, 13.364], [9.099, 8.29, 3.488], [14.206, 4.666, 13.689], [14.684, 7.458, 1.775], [3.123, 13.716, 4.668], [8.96, 13.874, 13.101], [1.82, 14.536, 8.369], [0.172, 11.033, 9.429], [14.204, 7.888, 6.791], [2.44, 4.885, 0.832], [1.718, 11.218, 1.547], [14.98, 0.046, 4.341], [11.905, 6.094, 10.059], [4.613, 7.732, 0.808], [6.032, 12.487, 6.813], [10.281, 9.642, 11.313], [0.11, 12.018, 13.87], [2.602, 7.687, 4.257], [9.286, 4.422, 2.777], [9.215, 13.328, 9.128], [2.336, 13.509, 12.723], [12.684, 13.156, 11.535], [8.128, 1.268, 1.236], [3.043, 8.513, 8.932], [0.308, 1.414, 11.52], [4.67, 5.199, 7.614], [13.946, 3.269, 7.659], [10.86, 5.194, 6.0], [5.338, 9.777, 12.273], [5.579, 10.647, 3.055], [0.786, 0.515, 0.707], [12.576, 10.604, 14.582], [12.453, 11.055, 3.986], [13.815, 4.157, 3.142], [7.77, 2.039, 6.544], [5.752, 13.928, 10.556], [1.18, 8.372, 12.778], [12.195, 14.037, 7.326], [8.256, 6.28, 12.9], [5.13, 5.994, 11.945], [0.253, 11.02, 5.611]]}}, "run_times": ["melt and quench on a learned NEP in LAMMPS, and an anneal on PET-MAD-S 1.6, 6 runs (100 atoms): 1,054 to 1,991 s each on 4 vCPUs (AMD EPYC).", "r²SCAN+rVV10 relaxation in VASP, 6 runs (100 atoms): 465 to 1,990 s each on 16 vCPUs (AMD EPYC).", "r²SCAN response to a field in VASP, 3 runs (100 atoms): 2,291 to 4,018 s each on 16 vCPUs (AMD EPYC, Intel Xeon).", "r²SCAN+rVV10 force constants in VASP, 3 runs (100 atoms): 695 to 1,194 s each on 16 vCPUs (AMD EPYC).", "r²SCAN+rVV10 elastic constants in VASP, 6 runs (100 atoms): 929 to 2,930 s each on 16 vCPUs (AMD EPYC, Intel Xeon).", "HSE06 levels in VASP, 4 runs (100 atoms): 191 to 269 s each on 16 vCPUs (AMD EPYC, Intel Xeon).", "r²SCAN optical spectrum in VASP, 4 runs (100 atoms): 419 to 938 s each on 16 vCPUs (AMD EPYC, Intel Xeon).", "r²SCAN response to a field in VASP, with no result: 62 s on 16 vCPUs (Intel Xeon)."]}